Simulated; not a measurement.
{"fragment": "P", "formula": "P", "face": "MnP-type RhSi(011)", "about": "Part of a network of reactions for the thermal atomic layer deposition of RhSi on itself. The slab was cut from the crystal at rev-vdW-DF2's lattice (a = 5.570, b = 3.107, c = 6.393 Å), and is 7.0 Å thick, with its lowest 50% of atoms held and Si outermost. In rev-vdW-DF2 it had the lowest surface energy of 38 endings of 9 low-index faces that aren't polar, each in its smallest cell, at chemical potentials midway between those of the film's equilibria with its two neighbouring solids. In rev-vdW-DF2's tests of this slab with Cl, CO and an adatom, a finer k-mesh than the energies' moved an energy of adsorption by up to 0.02 eV (1.2%), and more held layers by 0.05 eV (3.8%), where the percentages are of those energies' mean size. The film is taken to be this form of the crystal, though it may grow in another, or be amorphous.", "method": "Plane-wave PAW DFT. rev-vdW-DF2 made the structures and vibrations, from starts that learned potentials proposed, and r²SCAN+rVV10, optB88-vdW and RPBE are single points on those structures. optB88-vdW is close kin to rev-vdW-DF2, so their agreement shows little, and RPBE has no dispersion, so it binds large fragments too weakly. A star marks what is adsorbed. Each fragment is alone in its cell on a clean face, where a film that grows is crowded and rough. Energies are electronic, with no zero-point energy unless they say so. The slab is Rh48Si48, with its lowest 48 atoms held, in a cell of 1.58 nm² by 22.5 Å, with a dipole correction. Its k-mesh is 2×2 shifted for structures and 2×2 shifted for energies, which are extrapolated from a Gaussian smearing of 0.2 eV. Each energy had a search for lower electronic states. rev-vdW-DF2's also tested for a magnet, and the other methods have spin only where it found one. Free molecules and solids were relaxed in rev-vdW-DF2 too, in cells and meshes of their own, and each method has one cutoff for them and the slab. Atoms count as bonded within 1.22 times the sum of their covalent radii plus 0.1 Å, and hollows of different stacking aren't told apart. Wavenumbers are with the slab held still, so by the reduced mass the stretch of a bond to one of its atoms is too low, by up to about half where that atom is much the lighter.", "search": "The learned potential PET-MAD relaxed 32 starts, which were made by docking it at random sites. Another learned potential relaxed 48 more starts. DFT relaxed 2 of the proposed structures.", "known_errors": ["Against 9 binding energies of H, O and small molecules on Ru, Rh and Ir, derived from measurements, the mean absolute error was 0.33 eV (29% of the mean size) in rev-vdW-DF2, 0.49 (43%) in r²SCAN+rVV10, 0.33 (29%) in optB88-vdW and 0.29 (25%) in RPBE. In rev-vdW-DF2, all of them were too strong. RPBE's error is mostly that of NH₃ and two alkanes, which it binds too weakly or not at all. In rev-vdW-DF2, 7 differences between them of over 0.2 eV (0.61 on average) were 25% off, and 100% had the right sign. So rev-vdW-DF2 missed our pass mark (0.2 eV and 25%, with differences under 50% off and 85% right in sign). Trends between faces are barely tested. No measured case had a halogen, a precursor or a large ligand, or was on Mo or a compound.", "No measured case had B, Si, P, a bare cluster or a C–C scission, and the error in an energy of formation grows with each atom.", "A random 75 early fragments were searched again, about three times as hard and from another seed. In rev-vdW-DF2 that found a state over 0.1 eV lower (3% of a mean formation energy) in 6 of them, by at most 0.8 eV. The larger ones among them had had about 50 to 65 starts on PET-MAD, where later ones have 112."], "formation_energy_eV": {"reaction": "PH3(g) → P* + 1.5 H2(g)", "rev-vdW-DF2": -0.87, "r²SCAN+rVV10": -0.96, "optB88-vdW": -0.78, "RPBE": -0.57, "range": "0.39 eV, 49% of their mean size (0.18 eV without RPBE)", "signs": "agree"}, "in_rev-vdW-DF2": {"bonded": "P to 2 Rh and 2 Si", "bonds_to_the_slab_Å": {"P1–Si(s)": [2.25, 2.31], "P1–Rh(s)": [2.49, 2.63]}, "bader_charge_e": -0.65, "work_function_eV": {"clean": 4.84, "with_it": 4.89}, "d_band_centre_of_the_bonded_atoms_when_clean_eV": -2.06, "largest_move_of_a_slab_atom_Å": 0.19, "wavenumbers_cm-1": "122 251 311", "poses_and_their_eV_above_it_on_the_structures_mesh": [["P to 2 Rh and 2 Si", 0.0], ["P to 3 Rh and 2 Si", 0.24]], "structure_Å": "P1 0.00 0.00 1.41; Rh(s) -0.71 0.76 -0.85; Rh(s) 1.24 -1.20 -0.58; Si(s) 1.54 1.12 0.10; Si(s) -1.03 -1.56 0.15"}, "run_times": ["a search for a fragment's poses with the learned potential PET-MAD (97 atoms): 44 s on 16 vCPUs (AMD EPYC).", "relaxations with a learned potential, and not DFT (97 atoms): 6 s on one shared H100.", "rev-vdW-DF2 relaxation of a slab, 3 runs (96 to 97 atoms): 34 to 64 s each on 16 vCPUs (AMD EPYC).", "rev-vdW-DF2 single point on a slab, with a search for lower electronic states, 3 runs (96 to 97 atoms): 20 to 243 s each on 16 vCPUs (AMD EPYC).", "r²SCAN+rVV10 single point on a slab, with a search for lower electronic states, 2 runs (96 to 97 atoms): 98 to 149 s each on 16 vCPUs (AMD EPYC).", "optB88-vdW single point on a slab, with a search for lower electronic states, 2 runs (96 to 97 atoms): 34 to 60 s each on 16 vCPUs (AMD EPYC).", "RPBE single point on a slab, with a search for lower electronic states, 2 runs (96 to 97 atoms): 18 to 19 s each on 16 vCPUs (AMD EPYC).", "rev-vdW-DF2 force constants of an adsorbate by finite differences in the DFT code (97 atoms): 134 s on 16 vCPUs (AMD EPYC)."]}